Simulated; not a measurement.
{"material": "amorphous Si₈₉Al₁₁ oxide", "nominal_atomic_percent": {"Al": 3.74, "O": 66.04, "Si": 30.22}, "how_its_cells_were_made": "The learned potential PET-MAD-S 1.6 cooled 6 melts of about 101 atoms (starting temperature 3900 to 4500 K) at 85 to 99 K/ps, with its pressure corrected to DFT's, to 45% of their starting temperature, and then to 300 K in a few ps. VASP, in r²SCAN+rVV10 without spin, then relaxed each glass's atoms and volume at 0 K. Springs kept the hot anions from pairing. So fast a quench leaves more disorder than a real glass has, and the composition may really crystallise or unmix.", "cells": 6, "density": {"method": "The volume that VASP's r²SCAN+rVV10 gave after the learned potential's quench.", "known_error": "It was 4% from the measured density (root mean square) in 45 oxide glasses and dense films.", "g_per_cm3": 2.28}, "thermal_conductivity": {"method": "Calculated by the harmonic theory of Allen and Feldman, in r²SCAN+rVV10 without spin, by our plane-wave PAW DFT code. That relaxed each cell's atoms again at its volume, to 0.003 eV/Å, and found its force constants by perturbation theory, at 500 eV and Γ. They were interpolated to 4×4×4 wavevectors, with the long-ranged forces of the Born charges. A mode's diffusivity sums its couplings to the others by the heat flux, and we gave that sum's delta function a Gaussian's standard deviation of 1.4 to 1.5 meV, which is four spacings of the lower half of the modes. The modes have Bose–Einstein statistics, and the structure is frozen at every temperature. Anharmonicity, the long free paths of sound waves, any electrons' heat and a film's interfaces are left out.", "known_error": "It usually reads low, and it failed its check on films. For about 55 bulk oxide glasses at room temperature, it gave a median 0.8 of the measured value, and 0.65 to 1.1 for eight in ten. About a quarter of those were measured as diffusivities, which we multiplied by our own heat capacities. For 19 oxide and nitride films the median was 0.8 too, but that range was 0.5 to 1.6, and it predicted the changes between one laboratory's films no better than assuming none. In–Zn and In–Ga–Zn oxides read 0.45 to 0.75, and no oxide of Hf or Zr could be checked. Other temperatures are nearly unchecked, and the cold values can be much lower still, as Si₃N₄'s was at 100 K.", "numerical_tests": "In tests on three to fourteen oxide cells each, other k-points, a higher cutoff or HSE06 moved the value at 300 K by under 2%. Twice the atoms moved Al₂O₃'s by 2%, and SiO₂'s by −1 ± 8%. VASP's force constants, with our own sum, agreed within 3% in two cells.", "at_300_k_w_per_m_k": 0.946, "its_standard_error_over_the_cells": 0.01, "by_cell_at_300_k_w_per_m_k": {"1": 0.891, "2": 0.924, "3": 0.975, "4": 0.988, "5": 0.933, "6": 0.963}, "thermal_diffusivity_at_300_k_mm2_per_s": 0.563, "by_temperature_w_per_m_k": {"100 K": 0.462, "150 K": 0.648, "200 K": 0.779, "250 K": 0.874, "300 K": 0.946, "400 K": 1.04, "500 K": 1.11, "600 K": 1.15}}, "minimum_thermal_conductivity": {"method": "Cahill and Pohl's formula, for comparison, with the speeds of sound from Voigt's averages of VASP's r²SCAN+rVV10 elastic constants. For those a learned potential proposed how the ions follow a strain.", "known_error": "For about 75 oxides and nitrides, the value at 300 K was a median 1.0 times the measured one, and 0.7 to 1.6 for eight in ten. Such cells' Young's moduli average about a fifth under the measured ones, so the speeds are probably a tenth low.", "longitudinal_and_transverse_speeds_km_per_s": [5.92, 3.6], "at_300_k_w_per_m_k": 1.1, "at_high_temperature_w_per_m_k": 1.2}, "thermodynamics": {"method": "Our harmonic sums over the same r²SCAN+rVV10 modes of our DFT code, at constant volume.", "known_error": "They weren't checked against measurements. They leave out anharmonicity, expansion, the glass transition and the configurational entropy.", "heat_capacity_j_per_g_k": {"100 K": 0.258, "150 K": 0.41, "200 K": 0.538, "250 K": 0.646, "300 K": 0.737, "400 K": 0.877, "500 K": 0.973, "600 K": 1.04}, "vibrational_entropy_at_300_k_j_per_k_and_mole_of_atoms": 13.9, "zero_point_energy_mev_per_atom": 104.0}, "vibrations": {"method": "Our sums over the same harmonic r²SCAN+rVV10 modes and Allen–Feldman diffusivities of our DFT code, with the cells pooled. A participation ratio is 1 where all atoms share a mode's energy equally.", "known_error": "They weren't checked against measurements. In four cells of various glasses, VASP's wavenumbers agreed within about 5 cm⁻¹ (root mean square). So small a cell describes the lowest band poorly, and overstates a localised mode's participation ratio.", "columns": ["per cent of the modes", "their mean diffusivity in mm²/s", "per cent of the conductivity at 300 K", "their mean participation ratio at Γ", "per cent of the infrared intensity at Γ, by the Born charges of every cell"], "by_wavenumber_per_cm": {"0 to 100": [5.6, 1.004, 16.7, 0.51, 0.0], "100 to 200": [11.5, 0.842, 27.6, 0.51, 0.3], "200 to 300": [11.7, 0.662, 20.7, 0.49, 1.0], "300 to 400": [13.5, 0.486, 15.7, 0.5, 4.0], "400 to 500": [11.9, 0.34, 8.4, 0.45, 10.9], "500 to 600": [5.3, 0.301, 2.7, 0.41, 2.6], "600 to 700": [5.2, 0.378, 2.8, 0.37, 3.1], "700 to 800": [6.8, 0.324, 2.5, 0.31, 5.1], "800 to 900": [7.2, 0.183, 1.2, 0.25, 6.6], "900 to 1000": [2.8, 0.046, 0.1, 0.07, 9.2], "1000 to 1100": [8.7, 0.157, 0.7, 0.2, 40.7], "1100 to 1200": [7.4, 0.27, 0.7, 0.22, 12.7], "1200 to 1300": [2.5, 0.256, 0.2, 0.11, 3.7]}}, "dielectric_response": {"method": "Perturbation theory in r²SCAN+rVV10 by our DFT code, on a shifted 2×2×2 mesh, with the ions' part from the harmonic modes at Γ. One soft mode can dominate that part in a cell, so these are medians over every cell.", "known_error": "These weren't themselves checked against measurements. In 356 oxide cells both constants were a median 2% above those of a method in VASP, whose static constant erred by about 25% against measured oxides. That one was 1.6 to 1.8 times too high for five of nine films with much La or Zr, and only 0.4 to 0.6 of the four highest measured constants, those of Nb₂O₅, SrTa₂O₆, LaLuO₃ and a bismuth borate.", "electronic_dielectric_constant": 2.18, "static_dielectric_constant": 4.01, "mean_born_charges_e": {"Al": 2.59, "O": -1.61, "Si": 3.2}}, "run_times": ["r²SCAN+rVV10 relaxation, perturbation theory with a field and Allen–Feldman sums in our DFT code, 6 runs (98 to 103 atoms): 385 to 546 s each on 16 vCPUs (AMD EPYC)."]}